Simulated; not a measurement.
{"formula": "Nb4PTe4", "space_group": "Pbam", "property": "electric field gradients and quadrupole couplings", "method": {"name": "r²SCAN+rVV10", "program": "dft", "known_error": "In our tests on 74 crystals, 83 quadrupole couplings of various elements lay typically 10% from the measured ones, and within 25% four times in five, though small ones can be far off."}, "notes": ["The gradients are for atoms at rest. Vzz is the tensor's principal value of largest size. A coupling is the size of eQVzz/h, for the isotope's tabulated quadrupole moment Q (Stone, IAEA, INDC(NDS)-0833, 2021). A site's number counts its element's sites in the structure's order.", "Spin–orbit coupling is left out, which can move the gradients at and beside Te. In our tests it moved some heavy elements' by next to nothing, and Bi's in Bi₂Se₃ by over half.", "At P, Te1, Te2, Te3 and Te4, a coarser mesh of k-points may change the gradient by up to a quarter, or by 0.04 × 10²¹ V/m² where it is small."], "values": {"sites": {"Nb1": {"Vzz_1e21_V_per_m2": 8.84, "asymmetry": 0.02, "Vzz_axis": "at 28° to its shortest bond (to P)", "isotope": "93Nb", "quadrupole_coupling_size_MHz": 68.4, "highest_NQR_line_MHz": 11.4}, "Nb2": {"Vzz_1e21_V_per_m2": 9.3, "asymmetry": 0.06, "Vzz_axis": "at 28° to its shortest bond (to P)", "isotope": "93Nb", "quadrupole_coupling_size_MHz": 72.0, "highest_NQR_line_MHz": 12.0}, "Nb3": {"Vzz_1e21_V_per_m2": 9.33, "asymmetry": 0.12, "Vzz_axis": "at 28° to its shortest bond (to P)", "isotope": "93Nb", "quadrupole_coupling_size_MHz": 72.2, "highest_NQR_line_MHz": 12.0}, "Nb4": {"Vzz_1e21_V_per_m2": 8.94, "asymmetry": 0.12, "Vzz_axis": "at 28° to its shortest bond (to P)", "isotope": "93Nb", "quadrupole_coupling_size_MHz": 69.2, "highest_NQR_line_MHz": 11.5}, "P": {"Vzz_1e21_V_per_m2": 7.19, "asymmetry": 0.04}, "Te1": {"Vzz_1e21_V_per_m2": -8.79, "asymmetry": 0.25}, "Te2": {"Vzz_1e21_V_per_m2": -7.92, "asymmetry": 0.05}, "Te3": {"Vzz_1e21_V_per_m2": -9.02, "asymmetry": 0.07}, "Te4": {"Vzz_1e21_V_per_m2": -7.8, "asymmetry": 0.27}}}, "structure": {"cell": {"a": 10.548, "b": 18.378, "c": 4.843}, "sites": [["Nb", "4g", 0.0631, 0.1163, 0], ["Nb", "4g", 0.2046, 0.9657, 0], ["Nb", "4h", 0.1001, 0.8927, 0.5], ["Nb", "4h", 0.1878, 0.0581, 0.5], ["P", "4e", 0, 0, 0.2499], ["Te", "4g", 0.1749, 0.8129, 0], ["Te", "4g", 0.1678, 0.602, 0], ["Te", "4h", 0.1059, 0.2057, 0.5], ["Te", "4h", 0.1431, 0.437, 0.5]], "relaxed_in": "r²SCAN+rVV10", "starting_structure": "a guess, made by putting other elements into another crystal's structure, and relaxing or resizing it with learned potentials"}, "ground_state": {"method": "r²SCAN+rVV10", "program": "dft", "energy_above_hull_meV_per_atom": 0, "magnetic_order": "none"}, "notes_on_the_results": {"notes": ["By Löwdin's projections, Nb2's d orbitals hold 4.38 electrons, and dxy + dx²−y² − (dxz + dyz)/2 − dz² is +0.21, with z along the axis of Vzz; Nb3's d orbitals hold 4.39 electrons, and dxy + dx²−y² − (dxz + dyz)/2 − dz² is +0.19, with z along the axis of Vzz; Nb4's d orbitals hold 4.38 electrons, and dxy + dx²−y² − (dxz + dyz)/2 − dz² is +0.21, with z along the axis of Vzz. These counts move charge from anions to cations, so they compare only between sites with like neighbours, and to about 0.03 electron. A positive imbalance makes Vzz more positive, but uneven p orbitals, which aren't counted, often outweigh it."]}, "run_times": {"this_property": ["r²SCAN+rVV10 single point with electric field gradients, 2 runs (36 atoms): 30 s (72 k-points) and 40 s (112 k-points) on 16 vCPUs (AMD EPYC).", "r²SCAN+rVV10 single point (36 atoms, 96 k-points): 49 s on 16 vCPUs (AMD EPYC).", "Together these used 32 vCPU-minutes."]}}